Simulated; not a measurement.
{"material": "amorphous La₀.₆Ga₀.₄O₁.₅ on 4H-SiC", "family": "amorphous insulators on GaN and silicon carbide", "design": {"channel": "4H-SiC", "host": "La", "guest": "Ga", "share": 0.4, "nitrogen": 0}, "what": "one periodic stack of amorphous La₀.₆Ga₀.₄O₁.₅ and 4H-SiC(0001), with two interfaces", "formula": "Ga15La23C120H24O69Si120", "method": "Quenched from the melt with the learned potential PET-MAD, and partly relaxed in r²SCAN with the channel's inner planes held. The barriers use this stack's line-up, HSE06 edges for the channel, and dielectric-dependent PBE0 edges for the vibrating glass. The channel is two mirrored halves, whose backs are capped with hydrogen and face each other across a gap.", "check_against_measurements": {"summary": "Barriers for holes were compared with 18 photoemission values from three groups, mostly of simple oxides on GaN. A change of insulator within one group's values was 0.63 eV off, against 1.03 eV for predicting no change, but among the metal oxides alone it was hardly better than predicting no change. Barriers for electrons failed the same check (1.6 eV off, no better than no change), and oxynitrides, the interface's own dipole and the other properties are unchecked.", "properties": {"barrier for holes": {"bar": "missed, with an error in a change of 0.63 eV, where 0.5 was allowed and predicting no change gives 1.03", "least_change_taken_as_resolved": "0.65 eV"}}, "failed": {"barrier for electrons": "an error in a change of 1.63 eV, against a bar of 0.50 and 1.60 for predicting no change"}}, "known_limit": "Against 12 measured cases on GaN and SiC, ten of this method's conduction edges were within about 0.8 eV, as often high as low. MgO's was about 3 eV too low, and that of an oxide of Al and Ti 1.5 eV too high. So a change in the barrier for electrons between insulators was no better than predicting none.", "caveats": ["By our own rule, a cell is partly crystallised if its cations' strongest Bragg peak is over half a perfect crystal's. Glassy ones have 0.15 to 0.4 of it, and some lie between.", "The hybrid's gaps of these glasses can miss those of real films by about 2 eV either way. Silica's is 9.9 eV against a measured 8.9 (Afanas'ev and Stesmans, 2000), and MgO's barriers on GaN are 2.3 eV for holes and 0.1 for electrons, against a measured 1.2 and 2.8 (Supardan and colleagues, 2019)."], "quench_ps": 13.8, "partly_crystallised": false, "strongest_bragg_peak_of_the_cations": 0.214, "barriers_ev": {"electrons": 0.505, "holes": 1.718}, "r2scan_gap_at_one_k_point_ev": 1.91, "largest_force_left_ev_angstrom": 0.099, "structure_from_learned_potential": {"lattice_angstrom": [[9.228, 5.328, 0.0], [-9.228, 5.328, 0.0], [0.0, 0.0, 45.978]], "sites_fractional": [["Si", 0.9961, 0.5, 0.5949], ["Si", 0.1646, 0.8317, 0.5964], ["Si", 0.9979, 0.9988, 0.5954], ["Si", 0.1625, 0.3305, 0.5962], ["Si", 0.3291, 0.666, 0.5971], ["Si", 0.328, 0.1695, 0.5975], ["Si", 0.5037, 0.5026, 0.5967], ["Si", 0.665, 0.8277, 0.5958], ["Si", 0.5027, 0.999, 0.5978], ["Si", 0.6599, 0.3286, 0.595], ["Si", 0.8328, 0.665, 0.5951], ["Si", 0.8331, 0.1694, 0.5948], ["C", 0.1645, 0.6666, 0.5823], ["C", 0.3333, 0.0014, 0.5847], ["C", 0.1632, 0.1659, 0.5822], ["C", 0.3324, 0.4992, 0.584], ["C", 0.4981, 0.8309, 0.5833], ["C", 0.4949, 0.3323, 0.5826], ["C", 0.6677, 0.6651, 0.5816], ["C", 0.8309, 0.999, 0.5827], ["C", 0.6643, 0.1645, 0.582], ["C", 0.8292, 0.4975, 0.5819], ["C", 0.9991, 0.8325, 0.5824], ["C", 0.0004, 0.3356, 0.5819], ["Si", 0.1666, 0.6669, 0.5412], ["Si", 0.3336, 0.0006, 0.5422], ["Si", 0.1663, 0.1667, 0.5412], ["Si", 0.3332, 0.4999, 0.5419], ["Si", 0.4995, 0.833, 0.5418], ["Si", 0.4986, 0.333, 0.5415], ["Si", 0.6667, 0.6662, 0.5409], ["Si", 0.8327, 0.9997, 0.5413], ["Si", 0.6658, 0.1658, 0.5412], ["Si", 0.8325, 0.4995, 0.541], ["Si", 0.9999, 0.8332, 0.5411], ["Si", 0.0003, 0.3339, 0.5409], ["C", 0.1667, 0.5, 0.5277], ["C", 0.3333, 0.8333, 0.5277], ["C", 0.1667, 1.0, 0.5277], ["C", 0.3333, 0.3333, 0.5277], ["C", 0.5, 0.6667, 0.5277], ["C", 0.5, 0.1667, 0.5277], ["C", 0.6667, 0.5, 0.5277], ["C", 0.8333, 0.8333, 0.5277], ["C", 0.6667, 1.0, 0.5277], ["C", 0.8333, 0.3333, 0.5277], ["C", 0.0, 0.6667, 0.5277], ["C", 0.0, 0.1667, 0.5277], ["Si", 0.1667, 0.5, 0.4865], ["Si", 0.3333, 0.8333, 0.4865], ["Si", 0.1667, 1.0, 0.4865], ["Si", 0.3333, 0.3333, 0.4865], ["Si", 0.5, 0.6667, 0.4865], ["Si", 0.5, 0.1667, 0.4865], ["Si", 0.6667, 0.5, 0.4865], ["Si", 0.8333, 0.8333, 0.4865], ["Si", 0.6667, 1.0, 0.4865], ["Si", 0.8333, 0.3333, 0.4865], ["Si", 0.0, 0.6667, 0.4865], ["Si", 0.0, 0.1667, 0.4865], ["C", 0.1667, 0.6667, 0.4728], ["C", 0.3333, 0.0, 0.4728], ["C", 0.1667, 0.1667, 0.4728], ["C", 0.3333, 0.5, 0.4728], ["C", 0.5, 0.8333, 0.4728], ["C", 0.5, 0.3333, 0.4728], ["C", 0.6667, 0.6667, 0.4728], ["C", 0.8333, 0.0, 0.4728], ["C", 0.6667, 0.1667, 0.4728], ["C", 0.8333, 0.5, 0.4728], ["C", 0.0, 0.8333, 0.4728], ["C", 0.0, 0.3333, 0.4728], ["Si", 0.1667, 0.6667, 0.4317], ["Si", 0.3333, 0.0, 0.4317], ["Si", 0.1667, 0.1667, 0.4317], ["Si", 0.3333, 0.5, 0.4317], ["Si", 0.5, 0.8333, 0.4317], ["Si", 0.5, 0.3333, 0.4317], ["Si", 0.6667, 0.6667, 0.4317], ["Si", 0.8333, 0.0, 0.4317], ["Si", 0.6667, 0.1667, 0.4317], ["Si", 0.8333, 0.5, 0.4317], ["Si", 0.0, 0.8333, 0.4317], ["Si", 0.0, 0.3333, 0.4317], ["C", 1.0, 0.5, 0.4182], ["C", 0.1667, 0.8333, 0.4182], ["C", 0.0, 0.0, 0.4182], ["C", 0.1667, 0.3333, 0.4182], ["C", 0.3333, 0.6667, 0.4182], ["C", 0.3333, 0.1667, 0.4182], ["C", 0.5, 0.5, 0.4182], ["C", 0.6667, 0.8333, 0.4182], ["C", 0.5, 1.0, 0.4182], ["C", 0.6667, 0.3333, 0.4182], ["C", 0.8333, 0.6667, 0.4182], ["C", 0.8333, 0.1667, 0.4182], ["Si", 1.0, 0.5, 0.377], ["Si", 0.1667, 0.8333, 0.377], ["Si", 0.0, 0.0, 0.377], ["Si", 0.1667, 0.3333, 0.377], ["Si", 0.3333, 0.6667, 0.377], ["Si", 0.3333, 0.1667, 0.377], ["Si", 0.5, 0.5, 0.377], ["Si", 0.6667, 0.8333, 0.377], ["Si", 0.5, 1.0, 0.377], ["Si", 0.6667, 0.3333, 0.377], ["Si", 0.8333, 0.6667, 0.377], ["Si", 0.8333, 0.1667, 0.377], ["C", 0.1667, 0.6667, 0.3633], ["C", 0.3333, 0.0, 0.3633], ["C", 0.1667, 0.1667, 0.3633], ["C", 0.3333, 0.5, 0.3633], ["C", 0.5, 0.8333, 0.3633], ["C", 0.5, 0.3333, 0.3633], ["C", 0.6667, 0.6667, 0.3633], ["C", 0.8333, 0.0, 0.3633], ["C", 0.6667, 0.1667, 0.3633], ["C", 0.8333, 0.5, 0.3633], ["C", 0.0, 0.8333, 0.3633], ["C", 0.0, 0.3333, 0.3633], ["H", 0.1667, 0.6667, 0.34], ["H", 0.3333, 0.0, 0.34], ["H", 0.1667, 0.1667, 0.34], ["H", 0.3333, 0.5, 0.34], ["H", 0.5, 0.8333, 0.34], ["H", 0.5, 0.3333, 0.34], ["H", 0.6667, 0.6667, 0.34], ["H", 0.8333, 0.0, 0.34], ["H", 0.6667, 0.1667, 0.34], ["H", 0.8333, 0.5, 0.34], ["H", 0.0, 0.8333, 0.34], ["H", 0.0, 0.3333, 0.34], ["Si", 0.0022, 0.5016, 0.0011], ["Si", 0.1691, 0.8368, 0.9971], ["Si", 0.001, 0.0018, 0.9975], ["Si", 0.17, 0.3401, 0.0006], ["Si", 0.3369, 0.6696, 0.0031], ["Si", 0.3339, 0.1741, 0.9993], ["Si", 0.5052, 0.504, 1.0], ["Si", 0.6686, 0.8324, 0.0007], ["Si", 0.5013, 0.0013, 0.9996], ["Si", 0.6697, 0.3346, 0.9994], ["Si", 0.8355, 0.6688, 0.0007], ["Si", 0.8365, 0.1663, 0.9974], ["C", 0.1682, 0.6707, 0.0135], ["C", 0.3341, 0.0042, 0.0123], ["C", 0.1662, 0.1693, 0.013], ["C", 0.3379, 0.5027, 0.0146], ["C", 0.5028, 0.8368, 0.0144], ["C", 0.5026, 0.3353, 0.0134], ["C", 0.6694, 0.6675, 0.0145], ["C", 0.8361, 0.0016, 0.0131], ["C", 0.6696, 0.1674, 0.0126], ["C", 0.8349, 0.5012, 0.0142], ["C", 0.0035, 0.8369, 0.0126], ["C", 0.0004, 0.334, 0.0136], ["Si", 0.1671, 0.6678, 0.0548], ["Si", 0.3331, 0.0008, 0.054], ["Si", 0.1661, 0.1666, 0.0543], ["Si", 0.3342, 0.5006, 0.0553], ["Si", 0.5004, 0.8339, 0.0551], ["Si", 0.5005, 0.3334, 0.0545], ["Si", 0.6672, 0.6667, 0.055], ["Si", 0.8344, 0.0007, 0.0541], ["Si", 0.6675, 0.1667, 0.0541], ["Si", 0.8333, 0.5, 0.0549], ["Si", 0.0009, 0.8345, 0.054], ["Si", 0.9993, 0.3326, 0.0546], ["C", 0.1667, 0.5, 0.0683], ["C", 0.3333, 0.8333, 0.0683], ["C", 0.1667, 1.0, 0.0683], ["C", 0.3333, 0.3333, 0.0683], ["C", 0.5, 0.6667, 0.0683], ["C", 0.5, 0.1667, 0.0683], ["C", 0.6667, 0.5, 0.0683], ["C", 0.8333, 0.8333, 0.0683], ["C", 0.6667, 1.0, 0.0683], ["C", 0.8333, 0.3333, 0.0683], ["C", 0.0, 0.6667, 0.0683], ["C", 0.0, 0.1667, 0.0683], ["Si", 0.1667, 0.5, 0.1095], ["Si", 0.3333, 0.8333, 0.1095], ["Si", 0.1667, 1.0, 0.1095], ["Si", 0.3333, 0.3333, 0.1095], ["Si", 0.5, 0.6667, 0.1095], ["Si", 0.5, 0.1667, 0.1095], ["Si", 0.6667, 0.5, 0.1095], ["Si", 0.8333, 0.8333, 0.1095], ["Si", 0.6667, 1.0, 0.1095], ["Si", 0.8333, 0.3333, 0.1095], ["Si", 0.0, 0.6667, 0.1095], ["Si", 0.0, 0.1667, 0.1095], ["C", 0.1667, 0.6667, 0.1232], ["C", 0.3333, 0.0, 0.1232], ["C", 0.1667, 0.1667, 0.1232], ["C", 0.3333, 0.5, 0.1232], ["C", 0.5, 0.8333, 0.1232], ["C", 0.5, 0.3333, 0.1232], ["C", 0.6667, 0.6667, 0.1232], ["C", 0.8333, 0.0, 0.1232], ["C", 0.6667, 0.1667, 0.1232], ["C", 0.8333, 0.5, 0.1232], ["C", 0.0, 0.8333, 0.1232], ["C", 0.0, 0.3333, 0.1232], ["Si", 0.1667, 0.6667, 0.1643], ["Si", 0.3333, 0.0, 0.1643], ["Si", 0.1667, 0.1667, 0.1643], ["Si", 0.3333, 0.5, 0.1643], ["Si", 0.5, 0.8333, 0.1643], ["Si", 0.5, 0.3333, 0.1643], ["Si", 0.6667, 0.6667, 0.1643], ["Si", 0.8333, 0.0, 0.1643], ["Si", 0.6667, 0.1667, 0.1643], ["Si", 0.8333, 0.5, 0.1643], ["Si", 0.0, 0.8333, 0.1643], ["Si", 0.0, 0.3333, 0.1643], ["C", 1.0, 0.5, 0.1779], ["C", 0.1667, 0.8333, 0.1779], ["C", 0.0, 0.0, 0.1779], ["C", 0.1667, 0.3333, 0.1779], ["C", 0.3333, 0.6667, 0.1779], ["C", 0.3333, 0.1667, 0.1779], ["C", 0.5, 0.5, 0.1779], ["C", 0.6667, 0.8333, 0.1779], ["C", 0.5, 1.0, 0.1779], ["C", 0.6667, 0.3333, 0.1779], ["C", 0.8333, 0.6667, 0.1779], ["C", 0.8333, 0.1667, 0.1779], ["Si", 1.0, 0.5, 0.219], ["Si", 0.1667, 0.8333, 0.219], ["Si", 0.0, 0.0, 0.219], ["Si", 0.1667, 0.3333, 0.219], ["Si", 0.3333, 0.6667, 0.219], ["Si", 0.3333, 0.1667, 0.219], ["Si", 0.5, 0.5, 0.219], ["Si", 0.6667, 0.8333, 0.219], ["Si", 0.5, 1.0, 0.219], ["Si", 0.6667, 0.3333, 0.219], ["Si", 0.8333, 0.6667, 0.219], ["Si", 0.8333, 0.1667, 0.219], ["C", 0.1667, 0.6667, 0.2328], ["C", 0.3333, 0.0, 0.2328], ["C", 0.1667, 0.1667, 0.2328], ["C", 0.3333, 0.5, 0.2328], ["C", 0.5, 0.8333, 0.2328], ["C", 0.5, 0.3333, 0.2328], ["C", 0.6667, 0.6667, 0.2328], ["C", 0.8333, 0.0, 0.2328], ["C", 0.6667, 0.1667, 0.2328], ["C", 0.8333, 0.5, 0.2328], ["C", 0.0, 0.8333, 0.2328], ["C", 0.0, 0.3333, 0.2328], ["H", 0.1667, 0.6667, 0.256], ["H", 0.3333, 0.0, 0.256], ["H", 0.1667, 0.1667, 0.256], ["H", 0.3333, 0.5, 0.256], ["H", 0.5, 0.8333, 0.256], ["H", 0.5, 0.3333, 0.256], ["H", 0.6667, 0.6667, 0.256], ["H", 0.8333, 0.0, 0.256], ["H", 0.6667, 0.1667, 0.256], ["H", 0.8333, 0.5, 0.256], ["H", 0.0, 0.8333, 0.256], ["H", 0.0, 0.3333, 0.256], ["O", 0.4971, 0.972, 0.7648], ["O", 0.016, 0.0862, 0.7387], ["La", 0.3998, 0.0728, 0.6687], ["O", 0.6981, 0.5457, 0.8662], ["La", 0.3463, 0.493, 0.6668], ["O", 0.9994, 0.7419, 0.8381], ["La", 0.617, 0.8553, 0.8013], ["O", 0.0382, 0.4851, 0.788], ["O", 0.1463, 0.994, 0.678], ["O", 0.5807, 0.8339, 0.8524], ["O", 0.0321, 0.4038, 0.9095], ["La", 0.4507, 0.7655, 0.7277], ["O", 0.1937, 0.9208, 0.8904], ["O", 0.4204, 0.7705, 0.9096], ["La", 0.24, 0.5136, 0.8178], ["La", 0.7844, 0.0719, 0.8623], ["O", 0.838, 0.662, 0.6319], ["La", 0.1201, 0.0217, 0.8484], ["O", 0.5214, 0.5199, 0.6323], ["Ga", 0.7841, 0.4657, 0.653], ["O", 0.9674, 0.1674, 0.6765], ["O", 0.8948, 0.5858, 0.9137], ["Ga", 0.1672, 0.6716, 0.6571], ["O", 0.4313, 0.2926, 0.7824], ["O", 0.8219, 0.3061, 0.8521], ["O", 0.3123, 0.1788, 0.6333], ["Ga", 0.9984, 0.8346, 0.6568], ["O", 0.0104, 0.3506, 0.731], ["O", 0.5723, 0.0693, 0.8916], ["Ga", 0.8415, 0.4994, 0.9486], ["O", 0.4607, 0.5137, 0.8232], ["Ga", 0.0557, 0.2284, 0.7124], ["La", 0.5839, 0.277, 0.8681], ["Ga", 0.1328, 0.146, 0.6582], ["O", 0.0139, 0.6894, 0.6814], ["O", 0.0034, 0.507, 0.9655], ["La", 0.8652, 0.4683, 0.718], ["O", 0.6387, 0.7668, 0.7532], ["La", 0.0497, 0.2175, 0.9271], ["La", 0.6135, 0.5357, 0.7758], ["O", 0.1004, 0.8802, 0.7389], ["La", 0.0403, 0.7195, 0.7847], ["O", 0.1436, 0.6584, 0.7382], ["O", 0.8039, 0.0735, 0.8141], ["Ga", 0.4172, 0.3653, 0.9384], ["O", 0.0025, 0.0024, 0.9617], ["O", 0.7693, 0.4899, 0.8072], ["La", 0.7124, 0.9927, 0.6647], ["Ga", 0.5708, 0.1138, 0.7352], ["Ga", 0.1413, 0.4952, 0.7538], ["O", 0.7608, 0.7479, 0.808], ["O", 0.4786, 0.2791, 0.9122], ["Ga", 0.9784, 0.3369, 0.6558], ["O", 0.3324, 0.1914, 0.9634], ["O", 0.3013, 0.8198, 0.6865], ["O", 0.6617, 0.8218, 0.9661], ["La", 0.3574, 0.0333, 0.9294], ["O", 0.8232, 0.3404, 0.6756], ["O", 0.327, 0.5463, 0.761], ["La", 0.8588, 0.8436, 0.7274], ["O", 0.5165, 0.0006, 0.6333], ["O", 0.6994, 0.5249, 0.6809], ["O", 0.4997, 0.994, 0.9642], ["O", 0.1323, 0.4988, 0.6766], ["La", 0.5351, 0.6293, 0.881], ["O", 0.8427, 0.1601, 0.962], ["La", 0.9343, 0.8221, 0.9231], ["O", 0.1483, 0.3165, 0.6326], ["O", 0.1752, 0.8398, 0.9617], ["O", 0.6812, 0.3436, 0.9638], ["La", 0.7838, 0.2782, 0.7991], ["Ga", 0.152, 0.7953, 0.7108], ["O", 0.6678, 0.8122, 0.631], ["O", 0.3376, 0.7827, 0.8106], ["O", 0.2239, 0.9749, 0.795], ["Ga", 0.3965, 0.9748, 0.7987], ["O", 0.8394, 0.8345, 0.6767], ["Ga", 0.6763, 0.6691, 0.6602], ["O", 0.1668, 0.2553, 0.8197], ["La", 0.9801, 0.5277, 0.8732], ["O", 0.7055, 0.2876, 0.7502], ["O", 0.7287, 0.8122, 0.9044], ["O", 0.153, 0.819, 0.6327], ["La", 0.6464, 0.9528, 0.9311], ["O", 0.8374, 0.6613, 0.9652], ["O", 0.5073, 0.5084, 0.9649], ["O", 0.3275, 0.438, 0.9146], ["La", 0.3745, 0.8583, 0.8639], ["O", 0.9856, 0.5007, 0.6312], ["O", 0.6486, 0.3243, 0.6301], ["La", 0.2501, 0.1271, 0.7506], ["O", 0.8368, 0.6333, 0.7498], ["O", 0.1809, 0.3618, 0.9656], ["Ga", 0.7978, 0.6384, 0.8335], ["O", 0.5464, 0.6995, 0.6868], ["O", 0.5408, 0.0835, 0.825], ["Ga", 0.3594, 0.3087, 0.8178], ["O", 0.361, 0.1959, 0.8481], ["O", 0.8436, 0.1835, 0.63], ["O", 0.004, 0.9937, 0.6312], ["O", 0.3111, 0.6612, 0.6326], ["O", 0.2329, 0.2757, 0.6935], ["O", 0.6107, 0.0089, 0.7083], ["La", 0.2346, 0.5829, 0.9349], ["O", 0.4203, 0.1254, 0.7186], ["O", 0.2211, 0.605, 0.8621], ["O", 0.9899, 0.0663, 0.8843]]}, "structure_after_r2scan": {"lattice_angstrom": [[9.228, 5.328, 0.0], [-9.228, 5.328, 0.0], [0.0, 0.0, 45.978]], "sites_fractional": [["Si", 0.9954, 0.4985, 0.5949], ["Si", 0.1639, 0.8303, 0.5964], ["Si", 0.9971, 0.9972, 0.5953], ["Si", 0.1615, 0.3285, 0.5961], ["Si", 0.328, 0.6641, 0.5969], ["Si", 0.3275, 0.1683, 0.5975], ["Si", 0.5029, 0.5011, 0.5966], ["Si", 0.664, 0.8264, 0.5957], ["Si", 0.5026, 0.9979, 0.5976], ["Si", 0.6598, 0.3281, 0.5952], ["Si", 0.8319, 0.6638, 0.5951], ["Si", 0.8322, 0.168, 0.5948], ["C", 0.1637, 0.6653, 0.5823], ["C", 0.3327, 0.0001, 0.5847], ["C", 0.1626, 0.1644, 0.5821], ["C", 0.3316, 0.4976, 0.5839], ["C", 0.4971, 0.8294, 0.5831], ["C", 0.4948, 0.3312, 0.5826], ["C", 0.667, 0.664, 0.5816], ["C", 0.8303, 0.9979, 0.5826], ["C", 0.664, 0.164, 0.5819], ["C", 0.829, 0.4967, 0.5819], ["C", 0.9985, 0.8312, 0.5824], ["C", 0.9996, 0.3342, 0.5819], ["Si", 0.1663, 0.6666, 0.5413], ["Si", 0.3336, 0.0003, 0.5423], ["Si", 0.1662, 0.1665, 0.5413], ["Si", 0.3331, 0.4995, 0.542], ["Si", 0.4994, 0.8327, 0.5418], ["Si", 0.4985, 0.3328, 0.5415], ["Si", 0.6667, 0.6659, 0.541], ["Si", 0.8326, 0.9995, 0.5414], ["Si", 0.6658, 0.1657, 0.5413], ["Si", 0.8323, 0.4993, 0.541], ["Si", 0.9997, 0.8329, 0.5412], ["Si", 0.0002, 0.3337, 0.541], ["C", 0.1667, 0.5, 0.5277], ["C", 0.3333, 0.8333, 0.5277], ["C", 0.1667, 1.0, 0.5277], ["C", 0.3333, 0.3333, 0.5277], ["C", 0.5, 0.6667, 0.5277], ["C", 0.5, 0.1667, 0.5277], ["C", 0.6667, 0.5, 0.5277], ["C", 0.8333, 0.8333, 0.5277], ["C", 0.6667, 1.0, 0.5277], ["C", 0.8333, 0.3333, 0.5277], ["C", 0.0, 0.6667, 0.5277], ["C", 0.0, 0.1667, 0.5277], ["Si", 0.1667, 0.5, 0.4865], ["Si", 0.3333, 0.8333, 0.4865], ["Si", 0.1667, 1.0, 0.4865], ["Si", 0.3333, 0.3333, 0.4865], ["Si", 0.5, 0.6667, 0.4865], ["Si", 0.5, 0.1667, 0.4865], ["Si", 0.6667, 0.5, 0.4865], ["Si", 0.8333, 0.8333, 0.4865], ["Si", 0.6667, 1.0, 0.4865], ["Si", 0.8333, 0.3333, 0.4865], ["Si", 0.0, 0.6667, 0.4865], ["Si", 0.0, 0.1667, 0.4865], ["C", 0.1667, 0.6667, 0.4728], ["C", 0.3333, 0.0, 0.4728], ["C", 0.1667, 0.1667, 0.4728], ["C", 0.3333, 0.5, 0.4728], ["C", 0.5, 0.8333, 0.4728], ["C", 0.5, 0.3333, 0.4728], ["C", 0.6667, 0.6667, 0.4728], ["C", 0.8333, 0.0, 0.4728], ["C", 0.6667, 0.1667, 0.4728], ["C", 0.8333, 0.5, 0.4728], ["C", 0.0, 0.8333, 0.4728], ["C", 0.0, 0.3333, 0.4728], ["Si", 0.1667, 0.6667, 0.4317], ["Si", 0.3333, 0.0, 0.4317], ["Si", 0.1667, 0.1667, 0.4317], ["Si", 0.3333, 0.5, 0.4317], ["Si", 0.5, 0.8333, 0.4317], ["Si", 0.5, 0.3333, 0.4317], ["Si", 0.6667, 0.6667, 0.4317], ["Si", 0.8333, 0.0, 0.4317], ["Si", 0.6667, 0.1667, 0.4317], ["Si", 0.8333, 0.5, 0.4317], ["Si", 0.0, 0.8333, 0.4317], ["Si", 0.0, 0.3333, 0.4317], ["C", 1.0, 0.5, 0.4182], ["C", 0.1667, 0.8333, 0.4182], ["C", 0.0, 0.0, 0.4182], ["C", 0.1667, 0.3333, 0.4182], ["C", 0.3333, 0.6667, 0.4182], ["C", 0.3333, 0.1667, 0.4182], ["C", 0.5, 0.5, 0.4182], ["C", 0.6667, 0.8333, 0.4182], ["C", 0.5, 1.0, 0.4182], ["C", 0.6667, 0.3333, 0.4182], ["C", 0.8333, 0.6667, 0.4182], ["C", 0.8333, 0.1667, 0.4182], ["Si", 1.0, 0.5, 0.377], ["Si", 0.1667, 0.8333, 0.377], ["Si", 0.0, 0.0, 0.377], ["Si", 0.1667, 0.3333, 0.377], ["Si", 0.3333, 0.6667, 0.377], ["Si", 0.3333, 0.1667, 0.377], ["Si", 0.5, 0.5, 0.377], ["Si", 0.6667, 0.8333, 0.377], ["Si", 0.5, 1.0, 0.377], ["Si", 0.6667, 0.3333, 0.377], ["Si", 0.8333, 0.6667, 0.377], ["Si", 0.8333, 0.1667, 0.377], ["C", 0.1667, 0.6667, 0.3633], ["C", 0.3333, 0.0, 0.3633], ["C", 0.1667, 0.1667, 0.3633], ["C", 0.3333, 0.5, 0.3633], ["C", 0.5, 0.8333, 0.3633], ["C", 0.5, 0.3333, 0.3633], ["C", 0.6667, 0.6667, 0.3633], ["C", 0.8333, 0.0, 0.3633], ["C", 0.6667, 0.1667, 0.3633], ["C", 0.8333, 0.5, 0.3633], ["C", 0.0, 0.8333, 0.3633], ["C", 0.0, 0.3333, 0.3633], ["H", 0.1667, 0.6667, 0.34], ["H", 0.3333, 0.0, 0.34], ["H", 0.1667, 0.1667, 0.34], ["H", 0.3333, 0.5, 0.34], ["H", 0.5, 0.8333, 0.34], ["H", 0.5, 0.3333, 0.34], ["H", 0.6667, 0.6667, 0.34], ["H", 0.8333, 0.0, 0.34], ["H", 0.6667, 0.1667, 0.34], ["H", 0.8333, 0.5, 0.34], ["H", 0.0, 0.8333, 0.34], ["H", 0.0, 0.3333, 0.34], ["Si", 0.0011, 0.4985, 0.0009], ["Si", 0.1685, 0.8378, 0.9974], ["Si", 0.9996, 0.9997, 0.9977], ["Si", 0.1679, 0.3385, 0.0], ["Si", 0.3371, 0.6692, 0.0088], ["Si", 0.3336, 0.173, 0.9989], ["Si", 0.5069, 0.5024, 0.9995], ["Si", 0.6687, 0.8307, 0.0006], ["Si", 0.501, 0.0037, 0.9998], ["Si", 0.6697, 0.3342, 0.9994], ["Si", 0.8355, 0.6679, 0.0007], ["Si", 0.8343, 0.1638, 0.9975], ["C", 0.1686, 0.6693, 0.0131], ["C", 0.3335, 0.0037, 0.0125], ["C", 0.1659, 0.169, 0.0126], ["C", 0.3379, 0.5019, 0.0141], ["C", 0.5028, 0.837, 0.0143], ["C", 0.5023, 0.3343, 0.0133], ["C", 0.6691, 0.6663, 0.0144], ["C", 0.8347, 0.9996, 0.0131], ["C", 0.6694, 0.1674, 0.0128], ["C", 0.8357, 0.5009, 0.0141], ["C", 0.0029, 0.8356, 0.0128], ["C", 0.9995, 0.3322, 0.0135], ["Si", 0.1662, 0.6674, 0.0554], ["Si", 0.333, 0.0014, 0.0539], ["Si", 0.1656, 0.1662, 0.054], ["Si", 0.3342, 0.4995, 0.0557], ["Si", 0.5012, 0.8348, 0.0557], ["Si", 0.5008, 0.3332, 0.0543], ["Si", 0.6676, 0.6663, 0.0549], ["Si", 0.8343, 0.0001, 0.0541], ["Si", 0.6675, 0.1672, 0.0541], ["Si", 0.833, 0.4994, 0.0547], ["Si", 0.0008, 0.8346, 0.054], ["Si", 0.9986, 0.3316, 0.0544], ["C", 0.1667, 0.5, 0.0683], ["C", 0.3333, 0.8333, 0.0683], ["C", 0.1667, 1.0, 0.0683], ["C", 0.3333, 0.3333, 0.0683], ["C", 0.5, 0.6667, 0.0683], ["C", 0.5, 0.1667, 0.0683], ["C", 0.6667, 0.5, 0.0683], ["C", 0.8333, 0.8333, 0.0683], ["C", 0.6667, 1.0, 0.0683], ["C", 0.8333, 0.3333, 0.0683], ["C", 0.0, 0.6667, 0.0683], ["C", 0.0, 0.1667, 0.0683], ["Si", 0.1667, 0.5, 0.1095], ["Si", 0.3333, 0.8333, 0.1095], ["Si", 0.1667, 1.0, 0.1095], ["Si", 0.3333, 0.3333, 0.1095], ["Si", 0.5, 0.6667, 0.1095], ["Si", 0.5, 0.1667, 0.1095], ["Si", 0.6667, 0.5, 0.1095], ["Si", 0.8333, 0.8333, 0.1095], ["Si", 0.6667, 1.0, 0.1095], ["Si", 0.8333, 0.3333, 0.1095], ["Si", 0.0, 0.6667, 0.1095], ["Si", 0.0, 0.1667, 0.1095], ["C", 0.1667, 0.6667, 0.1232], ["C", 0.3333, 0.0, 0.1232], ["C", 0.1667, 0.1667, 0.1232], ["C", 0.3333, 0.5, 0.1232], ["C", 0.5, 0.8333, 0.1232], ["C", 0.5, 0.3333, 0.1232], ["C", 0.6667, 0.6667, 0.1232], ["C", 0.8333, 0.0, 0.1232], ["C", 0.6667, 0.1667, 0.1232], ["C", 0.8333, 0.5, 0.1232], ["C", 0.0, 0.8333, 0.1232], ["C", 0.0, 0.3333, 0.1232], ["Si", 0.1667, 0.6667, 0.1643], ["Si", 0.3333, 0.0, 0.1643], ["Si", 0.1667, 0.1667, 0.1643], ["Si", 0.3333, 0.5, 0.1643], ["Si", 0.5, 0.8333, 0.1643], ["Si", 0.5, 0.3333, 0.1643], ["Si", 0.6667, 0.6667, 0.1643], ["Si", 0.8333, 0.0, 0.1643], ["Si", 0.6667, 0.1667, 0.1643], ["Si", 0.8333, 0.5, 0.1643], ["Si", 0.0, 0.8333, 0.1643], ["Si", 0.0, 0.3333, 0.1643], ["C", 1.0, 0.5, 0.1779], ["C", 0.1667, 0.8333, 0.1779], ["C", 0.0, 0.0, 0.1779], ["C", 0.1667, 0.3333, 0.1779], ["C", 0.3333, 0.6667, 0.1779], ["C", 0.3333, 0.1667, 0.1779], ["C", 0.5, 0.5, 0.1779], ["C", 0.6667, 0.8333, 0.1779], ["C", 0.5, 1.0, 0.1779], ["C", 0.6667, 0.3333, 0.1779], ["C", 0.8333, 0.6667, 0.1779], ["C", 0.8333, 0.1667, 0.1779], ["Si", 1.0, 0.5, 0.219], ["Si", 0.1667, 0.8333, 0.219], ["Si", 0.0, 0.0, 0.219], ["Si", 0.1667, 0.3333, 0.219], ["Si", 0.3333, 0.6667, 0.219], ["Si", 0.3333, 0.1667, 0.219], ["Si", 0.5, 0.5, 0.219], ["Si", 0.6667, 0.8333, 0.219], ["Si", 0.5, 1.0, 0.219], ["Si", 0.6667, 0.3333, 0.219], ["Si", 0.8333, 0.6667, 0.219], ["Si", 0.8333, 0.1667, 0.219], ["C", 0.1667, 0.6667, 0.2328], ["C", 0.3333, 0.0, 0.2328], ["C", 0.1667, 0.1667, 0.2328], ["C", 0.3333, 0.5, 0.2328], ["C", 0.5, 0.8333, 0.2328], ["C", 0.5, 0.3333, 0.2328], ["C", 0.6667, 0.6667, 0.2328], ["C", 0.8333, 0.0, 0.2328], ["C", 0.6667, 0.1667, 0.2328], ["C", 0.8333, 0.5, 0.2328], ["C", 0.0, 0.8333, 0.2328], ["C", 0.0, 0.3333, 0.2328], ["H", 0.1667, 0.6667, 0.256], ["H", 0.3333, 0.0, 0.256], ["H", 0.1667, 0.1667, 0.256], ["H", 0.3333, 0.5, 0.256], ["H", 0.5, 0.8333, 0.256], ["H", 0.5, 0.3333, 0.256], ["H", 0.6667, 0.6667, 0.256], ["H", 0.8333, 0.0, 0.256], ["H", 0.6667, 0.1667, 0.256], ["H", 0.8333, 0.5, 0.256], ["H", 0.0, 0.8333, 0.256], ["H", 0.0, 0.3333, 0.256], ["O", 0.486, 0.9555, 0.7641], ["O", 0.0082, 0.0708, 0.7373], ["La", 0.3936, 0.062, 0.6675], ["O", 0.703, 0.5332, 0.8672], ["La", 0.3428, 0.487, 0.6663], ["O", 0.988, 0.721, 0.8362], ["La", 0.6049, 0.8387, 0.8014], ["O", 0.0354, 0.4767, 0.7894], ["O", 0.1436, 0.9897, 0.6778], ["O", 0.566, 0.8159, 0.8529], ["O", 0.0155, 0.3803, 0.9074], ["La", 0.4472, 0.754, 0.7272], ["O", 0.1793, 0.916, 0.8898], ["O", 0.391, 0.7972, 0.9148], ["La", 0.2329, 0.5046, 0.821], ["La", 0.7785, 0.0598, 0.8624], ["O", 0.8371, 0.6602, 0.6319], ["La", 0.1074, 0.0058, 0.8497], ["O", 0.5193, 0.5171, 0.6322], ["Ga", 0.7839, 0.4636, 0.6536], ["O", 0.967, 0.1641, 0.6763], ["O", 0.9075, 0.5868, 0.9144], ["Ga", 0.1626, 0.6639, 0.6564], ["O", 0.4016, 0.2837, 0.781], ["O", 0.8192, 0.2944, 0.8508], ["O", 0.3108, 0.1759, 0.6333], ["Ga", 0.9961, 0.8305, 0.6566], ["O", 0.0113, 0.3408, 0.733], ["O", 0.5771, 0.0646, 0.8893], ["Ga", 0.8433, 0.4991, 0.949], ["O", 0.4481, 0.4937, 0.8261], ["Ga", 0.0518, 0.2198, 0.7126], ["La", 0.5759, 0.2625, 0.8656], ["Ga", 0.1307, 0.1417, 0.658], ["O", 0.0095, 0.6814, 0.6811], ["O", 0.0058, 0.5061, 0.9653], ["La", 0.865, 0.4555, 0.7189], ["O", 0.6339, 0.753, 0.7531], ["La", 0.0424, 0.2056, 0.9288], ["La", 0.6009, 0.5188, 0.7754], ["O", 0.0943, 0.8645, 0.7382], ["La", 0.0449, 0.7151, 0.784], ["O", 0.1432, 0.6462, 0.7383], ["O", 0.7959, 0.0532, 0.814], ["Ga", 0.4195, 0.3604, 0.9379], ["O", 0.9985, 0.997, 0.9618], ["O", 0.7338, 0.4523, 0.8089], ["La", 0.7131, 0.9884, 0.6644], ["Ga", 0.567, 0.0997, 0.7348], ["Ga", 0.1424, 0.4865, 0.7557], ["O", 0.7408, 0.7228, 0.8085], ["O", 0.4721, 0.271, 0.9105], ["Ga", 0.9768, 0.3328, 0.6556], ["O", 0.3313, 0.187, 0.963], ["O", 0.2975, 0.8093, 0.6862], ["O", 0.6541, 0.816, 0.9662], ["La", 0.3479, 0.0176, 0.9293], ["O", 0.8215, 0.3358, 0.6757], ["O", 0.3286, 0.5442, 0.7643], ["La", 0.8513, 0.826, 0.7267], ["O", 0.5171, 0.9983, 0.6331], ["O", 0.6978, 0.5223, 0.6811], ["O", 0.5008, 0.9971, 0.9647], ["O", 0.1296, 0.4925, 0.6767], ["La", 0.5329, 0.6068, 0.8792], ["O", 0.8388, 0.154, 0.9621], ["La", 0.9247, 0.8163, 0.9227], ["O", 0.1454, 0.3126, 0.6325], ["O", 0.1727, 0.8386, 0.9621], ["O", 0.6822, 0.3444, 0.9638], ["La", 0.7823, 0.2623, 0.7985], ["Ga", 0.148, 0.7797, 0.7106], ["O", 0.6658, 0.8093, 0.6309], ["O", 0.3212, 0.7719, 0.8115], ["O", 0.2178, 0.966, 0.7936], ["Ga", 0.3886, 0.9642, 0.798], ["O", 0.8366, 0.8307, 0.6762], ["Ga", 0.6739, 0.6638, 0.6598], ["O", 0.1526, 0.2494, 0.8241], ["La", 0.9673, 0.5159, 0.8726], ["O", 0.7008, 0.2724, 0.7501], ["O", 0.7105, 0.7923, 0.905], ["O", 0.1521, 0.8165, 0.6327], ["La", 0.6367, 0.9442, 0.9311], ["O", 0.8365, 0.659, 0.9652], ["O", 0.5077, 0.5032, 0.9645], ["O", 0.3354, 0.4424, 0.9139], ["La", 0.369, 0.853, 0.864], ["O", 0.986, 0.4986, 0.6313], ["O", 0.6495, 0.325, 0.6302], ["La", 0.2439, 0.1131, 0.7473], ["O", 0.8306, 0.616, 0.7505], ["O", 0.1814, 0.3652, 0.9652], ["Ga", 0.7862, 0.6149, 0.8323], ["O", 0.5435, 0.6909, 0.6866], ["O", 0.5377, 0.0717, 0.8233], ["Ga", 0.3401, 0.2909, 0.8179], ["O", 0.3494, 0.1719, 0.8459], ["O", 0.8421, 0.1805, 0.63], ["O", 0.0031, 0.9907, 0.6311], ["O", 0.3079, 0.6557, 0.6325], ["O", 0.2315, 0.2708, 0.6943], ["O", 0.6105, 0.9963, 0.7084], ["La", 0.2181, 0.5713, 0.9296], ["O", 0.422, 0.1174, 0.7172], ["O", 0.219, 0.5986, 0.8668], ["O", 0.9755, 0.0444, 0.8873]]}, "definitions": "The barrier for holes is the channel's valence edge less the insulator's, and that for electrons is the insulator's conduction edge less the channel's. By our own rule, the glass's valence edge passes over one filled level for every 20 anions, which in oxides usually puts it 0.2 to 0.7 eV under the highest, and with nitrogen can put it further. Its conduction edge passes over up to as many empty levels that are spread over fewer than ten atoms.", "run_times": ["r²SCAN and HSE06 on the channel's crystal (8 atoms): 8 s on 16 vCPUs (Intel Xeon).", "melt, quench and vibrations of the glass with PET-MAD, 6 runs (100 atoms): 925 to 2,149 s each on 4 vCPUs (AMD EPYC, Intel Xeon).", "r²SCAN relaxation of the glass in the DFT code, 6 runs (100 atoms): 144 to 600 s each on 16 vCPUs (AMD EPYC).", "levels of the glass in the DFT code, once with HSE06 and twice with dielectric-dependent PBE0, 6 runs (100 atoms): 343 to 1,923 s each on 16 vCPUs (AMD EPYC, Intel Xeon).", "melt and quench of the insulator on the channel with PET-MAD, 10 runs (275 atoms): 836 to 1,544 s each on 16 vCPUs (AMD EPYC, Intel Xeon).", "r²SCAN relaxation of the stack in the DFT code, 10 runs (371 atoms): 251 to 523 s each on 16 vCPUs (AMD EPYC, Intel Xeon)."]}